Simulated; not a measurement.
{"formula": "Ba4HfN4", "space_group": "P-1", "property": "refractive index and optical absorption", "method": {"name": "r²SCAN by independent particles, moved to HSE06's gap, without excitons, local fields, phonons or spin–orbit coupling", "program": "dft", "known_error": "In our tests on 54 crystals with direct gaps over 1.2 eV, it missed the refractive index measured below the gap by 3% on average, while Abbe numbers were about a quarter too high, and absorption near the edge was often only half the measured."}, "notes": ["The onsets share the error of HSE06's gap. In our tests on 150 semiconductors to which it gave 1 to 4 eV, HSE06 missed the measured gap by 0.3 eV on average, and was up to about 1 eV too narrow in ionic ones.", "Coordinates of k are in the reciprocal axes of the conventional cell.", "The remaining notes are on the crystal's structure and ground state.", "The gap in r²SCAN is typically 20 to 30% too narrow, by our tests."], "caution": "Some of these results are doubtful; see the notes after them.", "structure": {"cell": {"a": 6.832, "b": 6.849, "c": 9.959, "alpha": 71.66, "beta": 78.72, "gamma": 65.77}, "sites": [["Ba", "2i", 0.2135, 0.477, 0.1189], ["Ba", "2i", 0.2383, 0.9197, 0.3395], ["Ba", "2i", 0.2445, 0.2623, 0.5363], ["Ba", "2i", 0.2829, 0.0068, 0.9381], ["Hf", "2i", 0.279, 0.6589, 0.7424], ["N", "2i", 0.0369, 0.8267, 0.872], ["N", "2i", 0.1118, 0.6789, 0.5807], ["N", "2i", 0.4449, 0.3484, 0.8731], ["N", "2i", 0.4853, 0.8304, 0.6845]], "relaxed_in": "r²SCAN", "starting_structure": "a guess, made by putting other elements into a known structure and scaling its cell"}, "values": {"refractive_index_at_long_wavelengths": 2.52, "electronic_permittivity": 6.37, "refractive_index_at_589_nm": 2.84, "refractive_index_at_589_nm_by_polarisation": {"at 19° from b": 2.71, "at 42° from c": 2.79, "at 43° from a": 3.02}, "birefringence_at_long_wavelengths": 0.139, "birefringence_at_589_nm": 0.303, "abbe_number": null, "onset_of_direct_absorption_at_1_per_μm_eV": 2.07, "onset_above_band_gap_eV": 0.25, "onset_of_direct_absorption_at_10_per_μm_eV": 2.79, "direct_absorption_at_589_nm_per_μm": 1.0, "efficiency_of_an_ideal_solar_cell_0.5_μm_thick_by_direct_absorption_percent": 21.1}, "ground_state": {"method": "r²SCAN", "program": "dft", "energy_above_hull_meV_per_atom": 17, "magnetic_order": "none"}, "notes_on_the_results": {"notes": ["Every transition is moved up by 0.55 eV, which makes the least direct gap 1.83 eV, as in HSE06. That is also its band gap, to within 0.02 eV.", "The transition across r²SCAN's least direct gap, at the zone-boundary point k = (0.5, 0.5, 0), is weak: its Kane energy 2|p|²/m is 0.27 eV, as a mean over polarisations. The first transition at that point whose mean Kane energy is 1 eV or more lies 2.44 eV higher.", "Some polarisation reaches 1 per μm at 1.85 eV, and at 2.38 eV all of them do, a spread of 0.53 eV. The first polarisation lies at 45° from c and the last at 38° from c, 69° apart.", "Up to 9 eV, the mean ε₂, smoothed, has a peak of 6.8 at 4.4 eV.", "Light of 589 nm lies above the direct gap, so the index there is the real part of a complex one, which we haven't tested and which can change fast with the wavelength. The mean index rises by 0.2321 from 656 to 486 nm, for an Abbe number of 8.0, which doesn't count, since the crystal absorbs at or near those wavelengths.", "Sunlight (AM1.5G) offers 19.0 mA/cm² above the band gap of 1.82 eV, of which a film 500 nm thick on a mirror, with no reflection at its front, absorbs 15.0. With only the radiative loss of a perfect absorber with that gap, a film's efficiency would be 21.1%."]}, "run_times": {"this_property": ["HSE06 single point with band energies (18 atoms, 48 k-points, bands at 4 k-points): 34 s on 32 vCPUs (AMD EPYC).", "r²SCAN single point with independent-particle optics, 2 runs (18 atoms, 48 k-points): 19 s (1 k-point for the optics, 77 empty bands) and 13 min (126 empty bands) on 16 vCPUs (AMD EPYC).", "Together these used 4.0 vCPU-hours."]}}